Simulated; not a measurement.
{"material": "Fm-3m LaMg₃(100) on Cmce Ga(001)", "family": "joints between two conductors", "design": {"substrate": "Ga", "film": "LaMg3", "fit": 1}, "method": "One abrupt interface between two stoichiometric slabs in vacuum, at 0 K, with the film strained to the substrate. Each crystal was relaxed beforehand in r²SCAN+rVV10 in VASP. The learned potential PET-MAD ranked its faces and endings, and with D3 chose the arrangement, and but for a ferromagnet set the film's thinning and inner displacements and each slab's far face, which DFT holds as they are. r²SCAN+rVV10 in our DFT code (PAW, 480 eV, dipole correction) relaxed up to 6 Å on each side of the interface, and the same atoms of each slab alone, for up to three pairs of endings. The values are those of the pair with the highest work of separation less what its two cuts cost in the potential.", "check_against_measurements": {"summary": "The works were compared with published values for 30 pairs. The 6 pairs of solid elements, whose values rest on estimated surface energies, were 0.27 J/m² off (root mean square), but the 24 of a metal on a carbide, nitride or boride, mostly measured as liquid drops and then raised by 28% (the median by which the solid metals' calculated surface energies exceed their liquids' measured surface tensions), were 1.3 J/m² too high on average, and their differences hardly beat predicting none (1.15 against 1.26 J/m²). The work functions of 41 faces, nearly all of elements, were 0.31 eV off, and 0.11 eV too low on average. Works between other compounds, and the distance, are unchecked. About a fifth of the library was added after this comparison: most of its magnets, ordered alloys and semimetals, every crystal of over 24 atoms, and those with Pr, Nd or a noble gas.", "properties": {"work of separation": {"bar": "missed, with an error in a change of 1.18 J/m², against a bar of 0.45 and 1.44 for predicting no change", "least_change_taken_as_resolved": "1.45 J/m²"}, "contact potential": {"bar": "missed, with an error in a change of 0.41 eV, against a bar of 0.30 and 0.82 for predicting no change", "least_change_taken_as_resolved": "0.45 eV"}}}, "known_limit": "Where a line on other endings gives only their values, their warnings weren't printed. Such an ending may have a field, charge in its bands, next to no gap or rearranged atoms, as about half of those in a test of junctions did.", "warnings": ["Nothing tests whether the two crystals would react, or whether this interface could be grown. Other faces, endings or oxygen contents can give very different values."], "substrate": {"formula": "Ga", "space_group": "Cmce", "lattice_lengths_A": [4.465, 7.564, 4.483], "face": "(001)", "cells_in_the_ending": 1, "outer_planes_before_relaxing": "Ga, Ga at 0.8 Å, Ga at 2.2 Å, Ga at 3.0 Å", "bare_work_function_eV": 4.21}, "film": {"formula": "LaMg3", "space_group": "Fm-3m", "lattice_lengths_A": [7.47, 7.47, 7.47], "face": "(100)", "cells_in_the_ending": 1, "outer_planes_before_relaxing": "LaMg, Mg₂ at 1.9 Å", "bare_work_function_eV": 3.17}, "fit": "3 cells of LaMg₃(100) on 5 of Ga(001), with [001] along [010], in 84.4 Å² and 108 atoms; the film is strained by +1.3% and −0.4% in the plane and −0.3% along its normal", "values": {"work_of_separation_J_per_m2": 2.04, "shortest_distance_across_A": 2.8, "contact_potential_eV": -1.03}, "standard_errors": {}, "definitions": {"work_of_separation_J_per_m2": "The energy to part the interface into two relaxed slabs, with the film still strained.", "shortest_distance_across_A": "The shortest distance between an atom of the substrate and one of the film.", "contact_potential_eV": "The film's work function less the substrate's, on the bare faces that join."}, "search": ["the learned potential PET-MAD, with D3's dispersion, relaxed 32 placings of 2 pairs of endings, and has a work of separation of 2.21 J/m² for this one", "Ga ends, before relaxing and in one cell of its face, in Ga, Ga at 0.8 Å, Ga at 2.2 Å, Ga at 3.0 Å", "LaMg₃ ends, before relaxing and in one cell of its face, in LaMg, Mg₂ at 1.9 Å"], "other_endings": ["in the same DFT with LaMg₃ ending in Mg₂, LaMg at 1.9 Å, which ranks 0.31 J/m² behind: contact potential −0.80 eV and work of separation 1.74 J/m²"], "bonding": "shortest distance across 2.80 Å (Mg–Ga, the film's atom first); contacts within 1.17 times their covalent radii and 0.7 Å of both atoms' shortest: Mg–Ga 5.9 per nm² at 2.80–2.98 Å, La–Ga 19.0 per nm² at 2.92–3.47 Å", "structure": {"cell_A": [[-6.514, 3.845, 0.0], [-8.931, -7.69, 0.0], [0.0, 0.0, 40.32]], "symbols": "Ga Ga Ga Ga Ga Ga Ga Ga Ga Ga Ga Ga Ga Ga Ga Ga Ga Ga Ga Ga Ga Ga Ga Ga Ga Ga Ga Ga Ga Ga Ga Ga Ga Ga Ga Ga Ga Ga Ga Ga Ga Ga Ga Ga Ga Ga Ga Ga Ga Ga Ga Ga Ga Ga Ga Ga Ga Ga Ga Ga Mg Mg La Mg Mg Mg La Mg Mg Mg La Mg Mg Mg La Mg Mg Mg La Mg Mg Mg La Mg Mg Mg La Mg Mg Mg La Mg Mg Mg La Mg Mg Mg La Mg Mg Mg La Mg Mg Mg La Mg", "substrate_atoms": 60, "positions_from_the_learned_potential_A": [[-11.14, -1.97, 6.95], [-8.92, -3.14, 6.93], [-5.69, -4.32, 8.95], [-7.78, -3.12, 9.48], [-10.94, -1.32, 11.13], [-8.9, -2.52, 11.85], [-5.65, -4.44, 13.33], [-7.69, -3.26, 14.1], [-10.93, -1.29, 15.62], [-8.95, -2.6, 16.36], [-5.62, -4.34, 17.93], [-7.69, -2.9, 18.91], [-6.75, -1.97, 6.95], [-4.53, -3.14, 6.93], [-7.81, -0.48, 8.95], [-9.91, 0.73, 9.48], [-6.54, -1.32, 11.13], [-4.51, -2.52, 11.85], [-7.77, -0.6, 13.33], [-9.8, 0.6, 14.06], [-6.63, -1.27, 15.58], [-4.58, -2.47, 16.19], [-7.77, -0.58, 17.75], [-9.9, 0.61, 18.39], [-2.36, -1.97, 6.95], [-6.65, 0.7, 6.93], [-3.42, -0.48, 8.95], [-5.51, 0.73, 9.48], [-2.15, -1.32, 11.13], [-6.63, 1.32, 11.85], [-3.38, -0.6, 13.33], [-5.4, 0.61, 14.09], [-2.18, -1.33, 15.64], [-6.58, 1.41, 16.36], [-3.43, -0.71, 17.99], [-5.69, 0.48, 18.91], [-4.48, 1.88, 6.95], [-2.26, 0.7, 6.93], [-14.47, -4.32, 8.95], [-10.05, -6.96, 9.48], [-4.27, 2.52, 11.13], [-2.24, 1.32, 11.85], [-5.5, 3.25, 13.33], [-1.03, 0.58, 14.08], [-13.18, -5.12, 15.6], [-2.28, 1.28, 16.35], [-5.19, 3.03, 18.01], [-0.83, 0.42, 18.34], [-9.02, -5.81, 6.95], [-13.31, -3.14, 6.93], [-10.08, -4.32, 8.95], [-12.18, -3.12, 9.48], [-8.81, -5.17, 11.13], [-13.29, -2.52, 11.85], [-10.04, -4.44, 13.33], [-12.06, -3.23, 14.07], [-8.85, -5.2, 15.6], [-13.27, -2.46, 16.34], [-9.69, -4.58, 18.01], [-11.82, -3.3, 18.34], [-9.55, -5.97, 33.39], [-7.66, -2.77, 33.39], [-10.23, -3.4, 31.43], [-6.98, -5.33, 31.46], [-7.65, -2.76, 29.6], [-9.55, -5.97, 29.6], [-6.98, -5.33, 27.79], [-10.23, -3.4, 27.79], [-9.55, -5.97, 25.93], [-7.66, -2.76, 25.93], [-10.17, -3.33, 24.09], [-7.02, -5.37, 24.2], [-7.52, -3.12, 22.13], [-9.63, -5.98, 22.39], [-7.44, -5.77, 19.93], [-10.16, -3.27, 20.62], [-5.76, 0.44, 33.39], [-12.81, -4.05, 33.39], [-6.45, 3.0, 31.43], [-3.19, 1.08, 31.46], [-12.8, -4.04, 29.6], [-5.77, 0.44, 29.6], [-3.19, 1.08, 27.79], [-6.45, 3.0, 27.79], [-5.77, 0.44, 25.93], [-12.81, -4.05, 25.93], [-6.49, 2.92, 24.09], [-3.18, 1.13, 24.21], [-12.83, -3.98, 22.38], [-5.41, 0.48, 22.15], [-3.06, 1.64, 19.93], [-6.54, 2.84, 20.64], [-10.91, -0.84, 33.39], [-2.51, -1.49, 33.39], [-5.08, -2.12, 31.43], [-8.34, -0.21, 31.46], [-2.51, -1.48, 29.6], [-10.91, -0.84, 29.6], [-8.34, -0.2, 27.79], [-5.09, -2.12, 27.79], [-10.92, -0.84, 25.93], [-2.51, -1.48, 25.93], [-5.11, -2.12, 24.06], [-8.34, -0.2, 24.15], [-2.62, -1.2, 22.23], [-11.22, -0.89, 22.21], [-8.25, -0.26, 20.73], [-5.02, -2.15, 20.42]], "relaxed_positions_A": [[-11.14, -1.97, 6.95], [-8.92, -3.14, 6.93], [-5.69, -4.32, 8.95], [-7.78, -3.12, 9.48], [-10.94, -1.32, 11.13], [-8.9, -2.52, 11.85], [-5.65, -4.44, 13.33], [-7.68, -3.25, 14.11], [-10.95, -1.28, 15.61], [-8.96, -2.58, 16.35], [-5.62, -4.45, 17.93], [-7.71, -2.93, 18.82], [-6.75, -1.97, 6.95], [-4.53, -3.14, 6.93], [-7.81, -0.48, 8.95], [-9.91, 0.73, 9.48], [-6.54, -1.32, 11.13], [-4.51, -2.52, 11.85], [-7.77, -0.6, 13.33], [-9.78, 0.62, 14.1], [-6.6, -1.25, 15.54], [-4.57, -2.45, 16.23], [-7.77, -0.58, 17.68], [-9.94, 0.59, 18.39], [-2.36, -1.97, 6.95], [-6.65, 0.7, 6.93], [-3.42, -0.48, 8.95], [-5.51, 0.73, 9.48], [-2.15, -1.32, 11.13], [-6.63, 1.32, 11.85], [-3.38, -0.6, 13.33], [-5.39, 0.63, 14.1], [-2.17, -1.27, 15.63], [-6.6, 1.43, 16.34], [-3.37, -0.7, 18.02], [-5.69, 0.47, 18.86], [-4.48, 1.88, 6.95], [-2.26, 0.7, 6.93], [-14.47, -4.32, 8.95], [-10.05, -6.96, 9.48], [-4.27, 2.52, 11.13], [-2.24, 1.32, 11.85], [-5.5, 3.25, 13.33], [-1.01, 0.61, 14.1], [-13.19, -5.11, 15.6], [-2.28, 1.33, 16.39], [-5.23, 3.02, 18.03], [-0.86, 0.47, 18.46], [-9.02, -5.81, 6.95], [-13.31, -3.14, 6.93], [-10.08, -4.32, 8.95], [-12.18, -3.12, 9.48], [-8.81, -5.17, 11.13], [-13.29, -2.52, 11.85], [-10.04, -4.44, 13.33], [-12.05, -3.22, 14.09], [-8.84, -5.17, 15.59], [-13.3, -2.48, 16.34], [-9.74, -4.59, 18.02], [-11.9, -3.34, 18.43], [-9.56, -5.99, 33.48], [-7.68, -2.79, 33.48], [-10.25, -3.43, 31.52], [-6.99, -5.36, 31.55], [-7.67, -2.79, 29.69], [-9.56, -5.99, 29.69], [-6.99, -5.35, 27.88], [-10.25, -3.43, 27.88], [-9.57, -5.99, 26.02], [-7.68, -2.79, 26.02], [-10.18, -3.37, 24.12], [-7.04, -5.37, 24.25], [-7.54, -3.05, 22.19], [-9.68, -6.04, 22.42], [-7.47, -5.69, 20.04], [-10.18, -3.3, 20.66], [-5.78, 0.41, 33.48], [-12.83, -4.08, 33.48], [-6.47, 2.98, 31.52], [-3.21, 1.05, 31.55], [-12.82, -4.07, 29.69], [-5.78, 0.42, 29.69], [-3.21, 1.06, 27.88], [-6.47, 2.98, 27.88], [-5.78, 0.42, 26.02], [-12.82, -4.07, 26.02], [-6.48, 2.89, 24.13], [-3.22, 1.11, 24.25], [-12.83, -3.96, 22.41], [-5.51, 0.41, 22.23], [-3.16, 1.58, 20.06], [-6.55, 2.83, 20.69], [-10.93, -0.87, 33.48], [-2.53, -1.51, 33.48], [-5.1, -2.15, 31.52], [-8.36, -0.23, 31.55], [-2.52, -1.5, 29.69], [-10.93, -0.86, 29.69], [-8.36, -0.22, 27.88], [-5.1, -2.15, 27.88], [-10.93, -0.86, 26.02], [-2.53, -1.5, 26.02], [-5.13, -2.14, 24.14], [-8.34, -0.23, 24.17], [-2.63, -1.26, 22.3], [-11.22, -0.89, 22.25], [-8.29, -0.27, 20.63], [-5.03, -2.17, 20.43]], "largest_force_eV_per_A": 0.032}, "run_times": ["structure search with the learned potential PET-MAD and D3 (108 atoms): 213 s on 16 vCPUs (AMD EPYC).", "r²SCAN+rVV10 relaxation of a slab in our DFT code, 5 runs (48 to 108 atoms): 42 to 163 s each on 16 vCPUs (AMD EPYC, Intel Xeon).", "r²SCAN+rVV10 single point of a slab in our DFT code, 5 runs (48 to 108 atoms): 87 to 334 s each on 16 vCPUs (AMD EPYC, Intel Xeon)."]}